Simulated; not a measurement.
{"formula": "SrCuPdF6", "space_group": "C2", "property": "magnetic ordering temperature, exchange couplings and magnons", "method": {"name": "r²SCAN+U (U = 3 eV on Cu) fit to collinear orders' energies, with a classical Monte Carlo", "program": "The DFT code and UppASD 6.0.2", "known_error": "Our tests had too few crystals with such spins to give its error."}, "notes": ["These values belong to the calculated collinear order, which may well not be the real one, and another order would have others.", "The couplings are from the energies of collinear orders, with the relaxed crystal held. 22 runs were made, in cells of up to 18 atoms. The k-meshes have 36 to 72 points.", "The Curie–Weiss temperature is much rougher than an ordering temperature, and can have the wrong sign where couplings compete.", "With a U the couplings and magnons may still be too strong. Classical spins order too low, which can hide that in the temperature.", "The remaining notes are on the crystal's structure and ground state.", "r²SCAN+U can choose the wrong magnetic order, or give one to a crystal that really has none.", "Where Cu is beyond divalent, the gap and the moments can be false: r²SCAN with a U gave both to LaCuO₃, whose films are paramagnetic metals (Wang et al., arXiv:2504.07369, 2025).", "With a U, an order of the d orbitals can distort a crystal far more than it really does."], "caution": "The crystal's structure or ground state is in some doubt; see the notes after the results.", "structure": {"cell": {"a": 5.374, "b": 9.636, "c": 5.212, "beta": 91.18}, "sites": [["Sr", "2a", 0, 0, 0], ["Cu", "2b", 0, 0.665, 0.5], ["Pd", "2b", 0, 0.333, 0.5], ["F", "4c", 0.1463, 0.5036, 0.2808], ["F", "4c", 0.1629, 0.8161, 0.27], ["F", "4c", 0.2024, 0.1686, 0.2944]], "relaxed_in": "r²SCAN+U (U = 3 eV on Cu)", "starting_structure": "a calculated one from the Alexandria database"}, "values": {"curie_temperature_K": null}, "ground_state": {"method": "r²SCAN+U", "program": "dft", "energy_above_hull_meV_per_atom": 57, "magnetic_order": "ferromagnetic", "kind_of_order_is_decided_in_this_method": false}, "notes_on_the_results": {"notes": ["Without a U, this fit gave KCuF₃ five times its measured temperature, so with spins on Cu none of the figures below is given as a value.", "They are fitted to E = −Σ J e·e over pairs of unit vectors, so a positive J favours parallel spins. There are 13 couplings, out to 7.4 Å, which take in those of longer bonds. Of the couplings, 9 are too small to tell from none, and taken as none. The fit has no separate term for 2 bonds within that reach, the shortest at 6.13 Å, so their couplings are either missing or taken in by others. The fit misses the energies by 0.03 meV per spin, where those energies span 2.5 meV per spin. With only 7 of the couplings it misses by 0.04, so the others may be standing in for something else, and the results are rough. The spins are Cu 1.0 and Pd 2.0 μB, by the orders' net moments. One of the orders lies 0.14 meV per spin below the calculated order.", "The chief couplings in meV, each with the first atom's number of such neighbours: Cu–Pd +0.36 (2 at 3.14 Å), +1.67 (1 at 3.20 Å), −0.02 (2 at 6.25 Å); Pd–Pd −0.09 (2 at 7.41 Å).", "All of one atom's couplings add up to: Cu +2.35, Pd +2.17 meV.", "Cooled in UppASD, the model ends in another collinear order, 0.09 meV per spin below this order. That gain is 7.5% of the cooled state's energy. In that state the Pd–Pd pairs at 7.41 Å that are parallel in this order have a mean cosine of −1.00.", "In a classical Monte Carlo (UppASD) the cooled state orders at 3.4 K, against 9.5 K in mean field. That state isn't the collinear order that was calculated. The Curie–Weiss temperature is +6.7 K for these classical spins.", "With the same couplings, quantum spins that all had one S would have mean-field and Curie–Weiss temperatures (S + 1)/S times as large as these classical ones. But the model's moments differ in size, and if the real spins do too, no such factor holds.", "The remaining notes are on the crystal's structure and ground state.", "The crystal's relaxation began in space group P312 with 9 atoms in the primitive cell, and didn't keep that symmetry.", "The magnetic order is undecided, since the lowest states are too close to rank with confidence.", "The gap depends on the order: in r²SCAN+U and on the same k-points, another state, with opposed spins and no net moment, has a gap that is 0.09 eV wider.", "The crystal has moments on Pd, which has no U, and in our tests on such compounds the gap in r²SCAN+U was typically a third of HSE06's."]}, "run_times": {"this_property": ["r²SCAN+U single point, 8 runs (18 atoms, 36 k-points, spin-polarised): 11 to 18 s each on 16 vCPUs (AMD EPYC), summing to 2.0 min.", "r²SCAN+U single point, 14 runs (spin-polarised): from 12 s (9 atoms, 72 k-points) to 36 s (18 atoms, 40 k-points) on 4 vCPUs (AMD EPYC), summing to 5.5 min.", "UppASD, classical Heisenberg Monte Carlo temperature scan with the model's ground state (2 spins and 6 couplings per cell, supercells of some thousands of spins): 50 s on 16 vCPUs (AMD EPYC).", "Together these used 67 vCPU-minutes."]}}